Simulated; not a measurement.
{"formula": "ZnSiN2", "space_group": "Pna2_1", "property": "the gap and the moments in a hybrid functional", "method": {"name": "a hybrid functional, starting from the crystal as relaxed in r²SCAN", "program": "dft", "settings": {"hybrid": "B3LYP"}, "run_in": "B3LYP", "as_run": ["The DFT code calculated the crystal as relaxed in r²SCAN, with no atom moved, in B3LYP, which has 20% exact exchange at every range, with parameters fitted to molecules."], "in_general": "Bands and any moments are made self-consistent in the hybrid from the ground state's magnetic order, with atoms held and without spin–orbit coupling. The less a crystal screens, the more exact exchange it needs. In our tests against 125 nonmagnetic solids' measured gaps, HSE06 was mostly nearer where PBE0 gave under 5 eV, which averaged 0.5 too wide. PBE0 was nearer above. Beyond 6.5 eV both fell short. The DFT code gives the levels and the moments, and our own scripts find the band edges among them."}, "notes": ["The DFT code calculated the crystal as relaxed in r²SCAN, with no atom moved, in B3LYP, which has 20% exact exchange at every range, with parameters fitted to molecules."], "structure": {"cell": {"a": 5.235, "b": 6.254, "c": 5.022}, "sites": [["Zn", "4a", 0.0836, 0.1245, 0], ["Si", "4a", 0.0727, 0.6251, 0.001], ["N", "4a", 0.0555, 0.5988, 0.3469], ["N", "4a", 0.1077, 0.1519, 0.4055]], "relaxed_in": "r²SCAN", "starting_structure": "a calculated one from the Materials Project"}, "values": {"band_gap_by_B3LYP_in_eV": 5.33}, "notes_on_the_results": {"notes": ["Band gap (B3LYP): 5.33 eV, indirect, from the zone-boundary point k = (0, 0.5, 0.5) to Γ. The least direct gap is 5.64 eV, at Γ. r²SCAN's own gap is 3.87 eV, and its least direct gap is 4.15 eV. Here k is in the reciprocal axes of the conventional cell."]}, "run_times": {"this_calculation": ["B3LYP single point with band energies (16 atoms, 36 k-points, bands at 8 k-points): 32 s on 16 vCPUs (Intel Xeon)."]}}